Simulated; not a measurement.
{"property": "adsorption energy", "adsorbate": "CF4", "adsorbate_name": "carbon tetrafluoride", "adsorbate_formula": "CF4", "surface": "Ru(0001), with a quarter layer of O in hcp hollows (2×2)", "series": ["Adsorption of the fluoromethanes on Ru(0001), with a quarter layer of O in hcp hollows (2×2), changing the number of F", "Adsorption of the fluorocarbons on Ru(0001), with a quarter layer of O in hcp hollows (2×2), changing the carbon frame", "Adsorption of CFx on Ru(0001), with a quarter layer of O in hcp hollows (2×2), changing the number of F", "Adsorption of compounds of C on Ru(0001), with a quarter layer of O in hcp hollows (2×2), changing the ligands", "Adsorption of the compounds MF4 on Ru(0001), with a quarter layer of O in hcp hollows (2×2), changing the central atom M", "Adsorption of CF4 on metals with adsorbed O, changing the metal, with its usual cover of O", "Adsorption of CF4 on the metals, nitrides and oxides that meet in selective deposition, changing the surface", "Adsorption of CF4 on Ru(0001), changing how the surface is ended"], "definition": "The energy of the slab with one adsorbate, less those of the relaxed clean slab and the free adsorbate, so that a negative one means binding. It has no zero-point, thermal or spin–orbit term.", "method": "Plane-wave PAW DFT, with a dipole correction and Gaussian smearing of 0.2 eV, extrapolated to none. r²SCAN+rVV10 relaxed the slabs at a cutoff of 570 eV with a shifted 2×2 mesh, and their energies are single points with a shifted 3×3 mesh. rev-vdW-DF2 and vdW-DF2 each relaxed the lowest structure and its references again, with no search of its own (so a looser form may be lower in it) and with the slab scaled to its own lattice, at 510 eV (570 for vdW-DF2). The free adsorbate is in a box, at Γ with 0.01 eV of smearing. The DFT code's cutoffs are the middle of a smooth edge, and its single points have its search for lower electronic states. The slab's runs have no spin.", "slab": "The slab was cut from the bulk crystal, with 4 atomic layers. The lowest 2 are held at the bulk's places. Its cell has 64 Ru and 4 O, and one adsorbate on one side, which is 0.99 per nm².", "search": "The learned potential PET-MAD with D3 and another learned potential proposed poses from 208 starts and 48 further moves. DFT took a few steps in 10 trials, and went on to relax 4. The search was for the whole molecule, and didn't look for its reactions, whose products may lie much lower. Starts were put in contact, so a barrier may lie between the gas and a structure here.", "known_errors": "This sort of face wasn't checked against measurements. On others r²SCAN+rVV10 mostly bound small adsorbates too strongly, with mean errors of 23% for atoms, radicals and CO on bare metals, 31% for other molecules there and 41% on bare conducting compounds. Against the RPA on its own structures, on Cu, Ru, Mo and TiN, r²SCAN+rVV10 bound molecules more strongly by 0.42 eV on average (44%, in 38 cases), and atoms and radicals by 0.45 eV (12%, in 17). rev-vdW-DF2 did so by 21% and 13%. In 70 random cases, two searches that were at least as thorough as this one differed by over 0.05 eV in five (by up to 1.2 eV, or about 50%), and in a sixth only one of them found a minimum with the molecule whole. So a lower structure is missed in a few per cent or more. In 25 cases, 1.3 to 2 times the area moved the energy by 0.02 eV on average (1%), and 0.19 at most. On ten metallic faces two more held layers moved CO's and O's energies by 0.06 eV on average (2%), and by 0.13 at most.", "adsorption_energy_eV": {"r²SCAN+rVV10": -0.32, "rev-vdW-DF2": -0.19, "vdW-DF2": -0.21}, "agreement": "The 3 functionals agree on the sign. They span 0.13 eV, or 41% of r²SCAN+rVV10's value.", "in_r²SCAN+rVV10": {"geometry": {"about": "A bond here is a distance within 0.4 Å of the sum of two covalent radii, or 0.3 Å with H, and a partial one within about 0.7 Å.", "binding": "Its F is near enough to the surface's Ru for a long or partial bond.", "bonds_to_the_surface": {"adsorbate F (which had bonds to 1 C) to surface Ru": {"ang": [2.69], "bond_index_ICOBI": [0.04]}}, "height_of_its_lowest_F_over_the_outermost_O_ang": 1.47, "its_most_changed_bonds_free_and_adsorbed_ang": {"C–F": [[1.324, 1.346], [1.324, 1.318], [1.324, 1.318], [1.324, 1.318]]}, "largest_move_in_the_slab_but_for_H_ang": {"Ru": 0.01}, "shortest_distance_to_its_periodic_images_ang": 8.62}, "parts_of_the_energy_eV": {"straining_the_slab": 0.0, "straining_the_adsorbate": 0.01, "joining_the_two_in_those_shapes": -0.33}, "rVV10's_term_within_the_whole_eV": -0.23, "bader_charges_e": {"net_on_the_adsorbate's_atoms": -0.03, "at_its_closest_bonds_before_and_after": {"adsorbate F (which had bonds to 1 C)": [-0.66, -0.68], "surface Ru": [-0.01, 0.04]}}, "dipole_of_the_free_adsorbate_debye": 0.0, "work_function_clean_and_covered_eV": [5.29, 5.03], "d_band_centre_of_the_clean_site_from_the_fermi_level_eV": {"Ru": -1.64}, "vibrations": {"about": "Harmonic and unscaled. The slab is fixed. Modes against the surface are rough, and those under 100 cm⁻¹ aren't listed.", "free_per_cm": [1242, 1238, 1238, 901, 623, 623, 623, 429, 429], "adsorbed_per_cm": [1256, 1249, 1160, 894, 620, 619, 618, 430, 428], "change_of_zero_point_energy_on_adsorption_eV": 0.01}, "structure": {"about": "In Å, from the slab's nearest atom, with z along the outward normal.", "cell_ang": [[10.788, 0.0, 0.0], [-5.394, 9.343, 0.0], [0.0, 0.0, 24.0]], "adsorbate": ["C 0.60 -0.32 3.65", "F 0.71 -1.63 3.55", "F -0.21 0.13 2.68", "F 0.08 0.00 4.82", "F 1.78 0.25 3.52"], "nearest_atoms_of_the_slab": ["Ru 0.00 0.00 0.00", "O 2.71 -1.56 1.22", "O 0.01 3.10 1.22", "O -2.68 -1.56 1.22", "Ru 2.70 0.09 0.08", "Ru 1.28 -2.39 0.08", "Ru -1.42 2.29 0.08", "Ru -2.70 0.09 0.08", "Ru 1.44 2.29 0.08", "Ru -1.26 -2.39 0.09"]}}, "as_the_other_functionals_relaxed_it": {"rev-vdW-DF2": {"lattice_longer_by_percent": 0.5, "binding": "No atom of it is within bonding distance of the surface, and it has no ordinary hydrogen bond.", "distance_from_its_F_to_Ru_ang": 3.01}, "vdW-DF2": {"lattice_longer_by_percent": 3.6, "binding": "No atom of it is within bonding distance of the surface, and it has no ordinary hydrogen bond.", "distance_from_its_F_to_Ru_ang": 3.1}}, "orbital_levels_from_the_vacuum_eV": {"about": "An empty level within 1.2 eV of the vacuum is left out.", "r²SCAN+rVV10": {"free_adsorbate": {"highest_filled": -10.92}}}, "runs_below": "They are those on the slab with its adsorbate, and any that ran out of memory. The references' had like inputs, and are left out with their warnings. The first steps were stopped after six on purpose, which the DFT code can call a failure.", "run_times": ["relaxations with a learned potential, and not DFT (73 atoms): 12 s on one shared H100.", "search for poses with the learned potential PET-MAD-S 1.6.0 and D3 (73 atoms): 1,016 s on 16 vCPUs (AMD EPYC).", "r²SCAN+rVV10 first steps from several poses in the DFT code, 3 runs (73 atoms): 349 to 872 s each on 8 vCPUs (AMD EPYC, Intel Xeon).", "r²SCAN+rVV10 relaxation, 3 runs (73 atoms): 193 to 289 s each on 8 vCPUs (AMD EPYC).", "r²SCAN+rVV10 forces at displaced structures, for vibrations, in the DFT code (73 atoms): 1,776 s on 8 vCPUs (AMD EPYC).", "r²SCAN+rVV10 single point (73 atoms): 592 s on 8 vCPUs (AMD EPYC).", "rev-vdW-DF2 relaxation (73 atoms): 447 s on 8 vCPUs (Intel Xeon).", "rev-vdW-DF2 single point (73 atoms): 80 s on 8 vCPUs (AMD EPYC).", "vdW-DF2 relaxation (73 atoms): 473 s on 8 vCPUs (Intel Xeon).", "vdW-DF2 single point (73 atoms): 160 s on 8 vCPUs (Intel Xeon)."]}